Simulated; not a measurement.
{"formula": "Sc2CoRu5B2", "space_group": "P4/mbm", "property": "Mössbauer parameters", "of": {"nucleus": "99Ru"}, "method": {"name": "r²SCAN", "program": "dft", "known_error": "In our tests its isomer shifts missed 11 measured ones by 0.06 mm/s on average, of a range of 1.9."}, "notes": ["The parameters are for atoms at rest. Velocities are for the γ ray of 89.4 keV. The coupling is eQVzz, for the excited level's tabulated quadrupole moment Q of +231 mb (Stone, IAEA, INDC(NDS)-0833, 2021). A site's number counts its element's sites in the structure's order.", "The hyperfine field rests on the calculated magnetic order, leaves out its orbital and dipolar parts, which can be as large, and isn't given as a value. In our tests on two oxides, with parallel spins, it was 0.9 and 2.9 times the measured one.", "The isomer shift is against Ru metal, from the density at the nucleus by a straight line that is fitted to the measured shifts of 11 sites. Four of those are complex ions, which we calculated in salts of our own choice. We haven't compared this nucleus's calculated couplings with measured ones.", "The gradients are those of the magnetic state, whose order, uneven filling of the orbitals or slight distortion can give a site a gradient or an asymmetry that the structure's symmetry forbids.", "Where the asymmetry is near 1, the signs and Vzz's axis say little.", "The remaining notes are on the crystal's structure and ground state.", "r²SCAN puts the magnetic metals Cr, Fe and Co too low in energy beside many of their compounds, so one that has been made can seem unstable, most of all where that element is among its competing phases.", "r²SCAN can give a metal moments that are too large, or that the real one lacks, and can choose the wrong order."], "caution": "The crystal's structure or ground state is in some doubt; see the notes after the results.", "values": {"sites": {"Ru1": {"isomer_shift_mm_per_s": -0.1, "quadrupole_coupling_mm_per_s": -0.54, "Vzz_1e21_V_per_m2": -6.99, "asymmetry": 0.84, "Vzz_axis": "at right angles to c", "contact_hyperfine_field_T": null}, "Ru2": {"isomer_shift_mm_per_s": -0.16, "quadrupole_coupling_mm_per_s": -0.2, "Vzz_1e21_V_per_m2": -2.54, "asymmetry": 0.85, "Vzz_axis": "at right angles to c", "contact_hyperfine_field_T": null}}, "mean_isomer_shift_mm_per_s": -0.15}, "structure": {"cell": {"a": 9.247, "c": 3.007}, "sites": [["Sc", "4g", 0.1735, 0.6735, 0], ["Co", "2a", 0, 0, 0], ["Ru", "2c", 0, 0.5, 0.5], ["Ru", "8j", 0.0724, 0.2121, 0.5], ["B", "4g", 0.375, 0.875, 0]], "relaxed_in": "r²SCAN", "starting_structure": "a calculated one from the Alexandria database"}, "ground_state": {"method": "r²SCAN", "program": "dft", "energy_above_hull_meV_per_atom": 17, "magnetic_order": "antiferromagnetic", "kind_of_order_is_decided_in_this_method": false}, "notes_on_the_results": {"notes": ["At Ru1 the calculation gives a contact hyperfine field of zero.", "At Ru2 the calculation gives a contact hyperfine field of size 12.5 T.", "By Löwdin's projections, Ru1's d orbitals hold 7.31 electrons, and dxy + dx²−y² − (dxz + dyz)/2 − dz² is +0.27, with z along the axis of Vzz; Ru2's d orbitals hold 7.37 electrons, and dxy + dx²−y² − (dxz + dyz)/2 − dz² is +0.16, with z along the axis of Vzz. These counts move charge from anions to cations, so they compare only between sites with like neighbours, and to about 0.03 electron. A positive imbalance makes Vzz more positive, but uneven p orbitals, which aren't counted, often outweigh it.", "The remaining notes are on the crystal's structure and ground state.", "The magnetic order is undecided, since the lowest states are too close to rank with confidence."]}, "run_times": {"this_property": ["r²SCAN single point with electric field gradients, 2 runs (20 atoms, spin-polarised): 33 s (352 k-points) and 49 s (700 k-points) on 16 vCPUs (AMD EPYC).", "r²SCAN single point (20 atoms, 400 k-points, spin-polarised): 86 s on 16 vCPUs (Intel Xeon).", "Together these used 45 vCPU-minutes."]}}